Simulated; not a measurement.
{"material": "amorphous Y₃₇Si₃₃Al₃₀ oxynitride with 15% N", "nominal_atomic_percent": {"Al": 11.77, "N": 9.11, "O": 51.65, "Si": 12.95, "Y": 14.52}, "how_its_cells_were_made": "The learned potential PET-MAD-S 1.6 cooled 6 melts of about 101 atoms (starting temperature 3700 to 4400 K) at 82 to 97 K/ps, with its pressure corrected to DFT's, to 45% of their starting temperature, and then to 300 K in a few ps. VASP, in r²SCAN+rVV10 without spin, then relaxed each glass's atoms and volume at 0 K. Springs kept the hot anions from pairing. So fast a quench leaves more disorder than a real glass has, and the composition may really crystallise or unmix.", "cells": 6, "density": {"method": "The volume that VASP's r²SCAN+rVV10 gave after the learned potential's quench.", "known_error": "It was 4% from the measured density (root mean square) in 45 oxide glasses and dense films.", "g_per_cm3": 3.85}, "thermal_conductivity": {"method": "Calculated by the harmonic theory of Allen and Feldman, in r²SCAN+rVV10 without spin, by our plane-wave PAW DFT code. That relaxed each cell's atoms again at its volume, to 0.003 eV/Å, and found its force constants by perturbation theory, at 500 eV and Γ. They were interpolated to 4×4×4 wavevectors, with the long-ranged forces of the Born charges. A mode's diffusivity sums its couplings to the others by the heat flux, and we gave that sum's delta function a Gaussian's standard deviation of 1.3 to 1.4 meV, which is four spacings of the lower half of the modes. The modes have Bose–Einstein statistics, and the structure is frozen at every temperature. Anharmonicity, the long free paths of sound waves, any electrons' heat and a film's interfaces are left out.", "known_error": "It usually reads low, and it failed its check on films. For about 55 bulk oxide glasses at room temperature, it gave a median 0.8 of the measured value, and 0.65 to 1.1 for eight in ten. About a quarter of those were measured as diffusivities, which we multiplied by our own heat capacities. For 19 oxide and nitride films the median was 0.8 too, but that range was 0.5 to 1.6, and it predicted the changes between one laboratory's films no better than assuming none. In–Zn and In–Ga–Zn oxides read 0.45 to 0.75, and no oxide of Hf or Zr could be checked. Other temperatures are nearly unchecked, and the cold values can be much lower still, as Si₃N₄'s was at 100 K.", "numerical_tests": "In tests on three to fourteen oxide cells each, other k-points, a higher cutoff or HSE06 moved the value at 300 K by under 2%. Twice the atoms moved Al₂O₃'s by 2%, and SiO₂'s by −1 ± 8%. VASP's force constants, with our own sum, agreed within 3% in two cells.", "at_300_k_w_per_m_k": 0.899, "its_standard_error_over_the_cells": 0.007, "by_cell_at_300_k_w_per_m_k": {"1": 0.929, "2": 0.898, "3": 0.903, "4": 0.888, "5": 0.886, "6": 0.89}, "thermal_diffusivity_at_300_k_mm2_per_s": 0.407, "by_temperature_w_per_m_k": {"100 K": 0.443, "150 K": 0.619, "200 K": 0.744, "250 K": 0.834, "300 K": 0.899, "400 K": 0.983, "500 K": 1.03, "600 K": 1.06}}, "minimum_thermal_conductivity": {"method": "Cahill and Pohl's formula, for comparison, with the speeds of sound from Voigt's averages of VASP's r²SCAN+rVV10 elastic constants. For those a learned potential proposed how the ions follow a strain.", "known_error": "For about 75 oxides and nitrides, the value at 300 K was a median 1.0 times the measured one, and 0.7 to 1.6 for eight in ten. Such cells' Young's moduli average about a fifth under the measured ones, so the speeds are probably a tenth low.", "longitudinal_and_transverse_speeds_km_per_s": [6.36, 3.41], "at_300_k_w_per_m_k": 1.1, "at_high_temperature_w_per_m_k": 1.4}, "thermodynamics": {"method": "Our harmonic sums over the same r²SCAN+rVV10 modes of our DFT code, at constant volume.", "known_error": "They weren't checked against measurements. They leave out anharmonicity, expansion, the glass transition and the configurational entropy.", "heat_capacity_j_per_g_k": {"100 K": 0.21, "150 K": 0.332, "200 K": 0.431, "250 K": 0.51, "300 K": 0.573, "400 K": 0.661, "500 K": 0.716, "600 K": 0.751}, "vibrational_entropy_at_300_k_j_per_k_and_mole_of_atoms": 16.2, "zero_point_energy_mev_per_atom": 85.5}, "vibrations": {"method": "Our sums over the same harmonic r²SCAN+rVV10 modes and Allen–Feldman diffusivities of our DFT code, with the cells pooled. A participation ratio is 1 where all atoms share a mode's energy equally.", "known_error": "They weren't checked against measurements. In four cells of various glasses, VASP's wavenumbers agreed within about 5 cm⁻¹ (root mean square). So small a cell describes the lowest band poorly, and overstates a localised mode's participation ratio.", "columns": ["per cent of the modes", "their mean diffusivity in mm²/s", "per cent of the conductivity at 300 K", "their mean participation ratio at Γ", "per cent of the infrared intensity at Γ, by the Born charges of every cell"], "by_wavenumber_per_cm": {"0 to 100": [5.5, 0.845, 16.8, 0.23, 0.8], "100 to 200": [15.3, 0.54, 28.9, 0.32, 4.1], "200 to 300": [15.1, 0.406, 19.9, 0.44, 7.9], "300 to 400": [13.4, 0.336, 13.1, 0.42, 8.5], "400 to 500": [12.3, 0.319, 9.9, 0.39, 13.3], "500 to 600": [9.2, 0.278, 5.5, 0.34, 9.5], "600 to 700": [7.1, 0.212, 2.6, 0.27, 8.9], "700 to 800": [5.8, 0.149, 1.2, 0.16, 9.9], "800 to 900": [5.7, 0.121, 0.7, 0.12, 13.1], "900 to 1000": [6.3, 0.181, 0.9, 0.14, 14.3], "1000 to 1100": [3.6, 0.196, 0.4, 0.09, 7.9], "1100 to 1200": [0.6, 0.061, 0.0, 0.03, 1.4], "1200 to 1300": [0.1, 0.059, 0.0, 0.02, 0.2]}}, "dielectric_response": {"method": "Perturbation theory in r²SCAN+rVV10 by our DFT code, on a shifted 2×2×2 mesh, with the ions' part from the harmonic modes at Γ. One soft mode can dominate that part in a cell, so these are medians over every cell.", "known_error": "These weren't themselves checked against measurements. In 356 oxide cells both constants were a median 2% above those of a method in VASP, whose static constant erred by about 25% against measured oxides. That one was 1.6 to 1.8 times too high for five of nine films with much La or Zr, and only 0.4 to 0.6 of the four highest measured constants, those of Nb₂O₅, SrTa₂O₆, LaLuO₃ and a bismuth borate.", "electronic_dielectric_constant": 3.32, "static_dielectric_constant": 12.0, "mean_born_charges_e": {"Al": 2.71, "N": -2.31, "O": -2.03, "Si": 3.14, "Y": 3.66}}, "run_times": ["r²SCAN+rVV10 relaxation, perturbation theory with a field and Allen–Feldman sums in our DFT code, 6 runs (97 to 104 atoms): 386 to 514 s each on 16 vCPUs (AMD EPYC)."]}